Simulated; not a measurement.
{"formula": "KLiMn2Si4O12", "space_group": "C2/m", "property": "lattice thermal conductivity", "of": {"temperature_K": 300}, "method": {"name": "the phonons' Boltzmann equation with three-phonon, four-phonon and isotope scattering but none by spins, and wave-like tunnelling between branches, on forces from r²SCAN+U", "program": "The DFT code, phono3py 4.13 and FourPhonon 1.3, with our own scripts for the force constants", "known_error": "In our test of r²SCAN near 300 K on 44 crystals that are bonded in three dimensions, it lay typically 13% above single crystals' measured values and 50% above polycrystals', and one in ten was off by a factor of 2. None of those was a metal or a magnet, or held hydrogen."}, "notes": ["The conductivity is a mean over directions, for the perfect lattice as it is at 0 K, whether or not that survives to this temperature.", "The force constants were fitted to the forces in 70 randomly displaced supercells, with Born charges found by perturbation theory with PBEsol+U, on the crystal as relaxed in that, with a U of 3.9 eV on Mn.", "The forces are those of the antiferromagnetic state that was calculated, at 0 K. Heat that the spins carry is left out, and so is their scattering of phonons. That scattering would lower the lattice's part, above all where the spins are disordered. In our test at 300 K, MnF₂, MnO and MnTe, and NiO and Fe₂O₃ with a U, came out at 0.7 to 1.4 times their measured conductivities, but Cr₂O₃ at 3.4 times.", "The strongest bonds set the cubic forces' share, which says little of a loosely held atom.", "The carriers' medians are weighted by the heat that each mode carries, and that of the free path needn't be the product of the other two. These medians follow whichever modes still carry the heat, so more scattering can raise them.", "The carriers' speed along a direction is only its part that way, and the figures that name no direction are of the mean.", "Branches are counted from the lowest at each wavevector.", "The phonons' mesh has 350 wavevectors, and a listed mode's share of the heat is that of all its equivalent wavevectors together. The modes nearest Γ also stand for the longer waves that the mesh misses, so their shares, and those of the lowest frequencies, depend on the mesh. The four-phonon rates are sampled at random, so the lifetime and share of a mode that is scattered mostly that way can be far off.", "Tunnelling between branches is in the conductivity, and is left out of the shares of the heat and of the medians.", "An element's sites are numbered in the order in which the structure lists them.", "The heat capacity and the diffusivity too are the vibrations' alone.", "Wavevectors q are in the reciprocal axes of the conventional cell.", "The remaining notes are on the crystal's structure and ground state.", "In our tests on oxides, the gap in r²SCAN with a U missed measured ones by 0.5 eV on average, and was about as often too wide as too narrow.", "r²SCAN+U can choose the wrong magnetic order, or give one to a crystal that really has none."], "caution": "Some of these results are doubtful; see the notes after them.", "structure": {"cell": {"a": 5.296, "b": 8.93, "c": 10.081, "beta": 97.83}, "sites": [["K", "2a", 0, 0, 0], ["Li", "2d", 0, 0.5, 0.5], ["Mn", "4h", 0, 0.1528, 0.5], ["Si", "8j", 0.0621, 0.3296, 0.2268], ["O", "4i", 0.1098, 0, 0.3969], ["O", "4i", 0.4528, 0, 0.8318], ["O", "8j", 0.106, 0.3212, 0.386], ["O", "8j", 0.2043, 0.2495, 0.8395]], "relaxed_in": "r²SCAN+U (U = 1.7 eV on Mn)", "starting_structure": "a measured one from the Crystallography Open Database"}, "values": {"conductivity_W_per_m_K": 5.8, "conductivity_by_axis_W_per_m_K": {"a": 8.3, "b": 8.2, "c": 1.0}, "principal_conductivities_W_per_m_K": [0.88, 8.2, 8.3], "isotopically_pure_conductivity_W_per_m_K": 5.8, "conductivity_in_100_nm_grains_W_per_m_K": 5.2, "conductivity_by_axis_within_one_100_nm_grain_W_per_m_K": {"a": 7.3, "b": 7.5, "c": 0.8}, "frequency_below_which_heat_is_carried_in_100_nm_grains_cm-1": {"50%": 144, "90%": 335}, "percent_of_heat_by_the_lowest_three_branches_in_100_nm_grains": 22, "lattice_thermal_diffusivity_mm2_per_s": 2.5, "isochoric_heat_capacity_MJ_per_m3_K": 2.33, "heat_carriers": {"median_free_path_nm": 7.1, "median_speed_km_per_s": 4.1, "median_lifetime_ps": 1.5, "percent_of_heat_capacity_that_carries_half_the_heat": 4.3}, "heat_carriers_along_the_best_direction": {"median_speed_km_per_s": 3.7, "median_lifetime_ps": 1.5, "percent_of_heat_capacity_that_carries_half_the_heat": 2.2}, "heat_carriers_along_the_worst_direction": {"median_speed_km_per_s": 2.4, "median_lifetime_ps": 11, "percent_of_heat_capacity_that_carries_half_the_heat": 0.07}, "frequency_below_which_heat_is_carried_cm-1": {"50%": 139, "90%": 323}, "percent_of_heat_by_frequency_cm-1": {"0 to 50": 15, "50 to 100": 15, "100 to 150": 28, "150 to 200": 12, "200 to 250": 11, "250 to 300": 7, "300 to 350": 5, "350 to 400": 1, "400 to 450": 1, "450 to 500": 1, "over 500": 4}, "percent_of_heat_by_branch": {"1": 10, "2": 9, "3": 9, "4": 6, "5": 4, "6": 6, "7 to 60": 57}, "modes_that_carry_the_most_heat": [{"branch": 2, "at": "q = (1/7, 0, 0)", "equivalent_wavevectors": 2, "frequency_cm-1": 43, "speed_km_per_s": 4.7, "lifetime_ps": 23, "percent_of_heat": 2.4}, {"branch": 3, "at": "q = (0, 1/5, 0)", "equivalent_wavevectors": 2, "frequency_cm-1": 66, "speed_km_per_s": 7.7, "lifetime_ps": 9.2, "percent_of_heat": 2.0}, {"branch": 3, "at": "q = (0, 1/5, 1/5)", "equivalent_wavevectors": 4, "frequency_cm-1": 67, "speed_km_per_s": 7.6, "lifetime_ps": 5.5, "percent_of_heat": 2.0}, {"branch": 3, "at": "q = (0, 0, 1/5)", "equivalent_wavevectors": 2, "frequency_cm-1": 30, "speed_km_per_s": 4.1, "lifetime_ps": 25, "percent_of_heat": 1.4}, {"branch": 2, "at": "q = (1/7, 0, −1/5)", "equivalent_wavevectors": 2, "frequency_cm-1": 44, "speed_km_per_s": 4.7, "lifetime_ps": 14, "percent_of_heat": 1.2}, {"branch": 1, "at": "q = (1/7, 1/5, 0)", "equivalent_wavevectors": 4, "frequency_cm-1": 35, "speed_km_per_s": 4.2, "lifetime_ps": 8.0, "percent_of_heat": 1.0}, {"branch": 1, "at": "q = (1/7, 1/5, −1/5)", "equivalent_wavevectors": 4, "frequency_cm-1": 41, "speed_km_per_s": 4.0, "lifetime_ps": 9.7, "percent_of_heat": 1.0}, {"branch": 1, "at": "q = (1/7, 0, 0)", "equivalent_wavevectors": 2, "frequency_cm-1": 25, "speed_km_per_s": 4.0, "lifetime_ps": 11, "percent_of_heat": 0.8}], "heat_capacity_weighted_anharmonic_linewidth_percent_of_frequency": 3.4, "that_linewidth_without_four_phonon_scattering_percent": 1.8, "cubic_forces_at_classical_thermal_displacements_percent_of_harmonic": 14, "four_phonon_percent_of_heat_carrying_phonons_scattering": 23, "tunnelling_percent_of_conductivity": 14}, "ground_state": {"method": "r²SCAN+U", "program": "dft", "energy_above_hull_meV_per_atom": 0, "magnetic_order": "antiferromagnetic"}, "notes_on_the_results": {"notes": ["The direction of the lowest principal value lies along the normal to a and b.", "The conductivity would be 44% higher without four-phonon scattering, and 5% lower in the relaxation-time approximation.", "Our own correction for the longest sound waves, which phono3py's mesh samples poorly, gives 6% of the conductivity.", "The grains' walls are taken to scatter every phonon. The conductivity in grains includes 0.83 W/(m K) of tunnelling, which was calculated again with the walls' scattering added to the modes' widths. The values by axis within one grain include tunnelling.", "Tunnelling isn't calculated again for the mean values without four-phonon scattering and with one isotope of each element, but is held at 0.83 W/(m K).", "By the fitted force constants, the lowest optical mode at Γ is 76 cm⁻¹, moving the atoms mostly along a, with 78% of its kinetic energy on K and 18% on O; and the lowest mode of the waves that double the cell, at q = (0, 0, 1/2), is 13 cm⁻¹, moving the atoms mostly along b, with 45% of its kinetic energy on O (15% on O4 and 15% on O3), 28% on Mn and 26% on Si. Under 40 cm⁻¹ the fit can be off by tens of cm⁻¹, and can hide a weak instability. A mode can be low because its atoms are heavy, so these shares needn't show which atom is held most loosely.", "The widths and the four-phonon share may be too high, and the conductivity too low, since the crystal has stiff bonds, with phonons up to 1121 cm⁻¹, and where such bonds swing, as in a molecular ion, this method can overstate four-phonon scattering.", "In its harmonic spectrum, by frozen waves, a mode at Γ or on the zone's boundary is too soft, beside the calculation's noise, to be sure of its frequency or that it's real."]}, "run_times": {"this_property": ["Drawing of randomly displaced supercells: 3 s on 4 vCPUs (AMD EPYC).", "r²SCAN+U single point, 74 runs (spin-polarised): from 13 s (60 atoms, 6 k-points) to 47 s (100 atoms, 2×2×2 k-mesh) on 16 vCPUs (AMD EPYC), summing to 31 min.", "PBEsol+U single point, 4 runs (20 atoms, spin-polarised): from 13 s (32 k-points, light settings) to 24 s (45 k-points) on 4 vCPUs (AMD EPYC), summing to 72 s.", "PBEsol+U single point (20 atoms, 168 k-points, spin-polarised): 18 s on 16 vCPUs (AMD EPYC).", "PBEsol+U search for the lowest filling of the orbitals, 2 runs (20 atoms, 12 k-points, spin-polarised, light settings): 10 to 13 s each on 4 vCPUs (AMD EPYC).", "PBEsol+U relaxation (20 atoms, 45 k-points, spin-polarised, 11 steps): 29 s on 16 vCPUs (AMD EPYC).", "PBEsol+U single point with band energies, 3 runs (20 atoms, 168 k-points, spin-polarised): from 25 s (bands at 53 k-points) to 48 s (bands at 94 k-points) on 16 vCPUs (AMD EPYC), summing to 1.7 min.", "PBEsol+U DFPT permittivity and Born charges with their ground state (20 atoms, 60 k-points, further k-points of its own for the field's response, spin-polarised): 46 s on 16 vCPUs (AMD EPYC).", "phono3py and FourPhonon, phonon Boltzmann transport with three-phonon scattering and randomly sampled four-phonon processes, after a fit of force constants to given forces (20 atoms, 350 three-phonon q-points): 5.6 min on 16 vCPUs (Intel Xeon).", "Together these used 11 vCPU-hours."]}}